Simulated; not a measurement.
{"formula": "YFeGa", "space_group": "C2/m", "property": "plasma frequency and Fermi velocity", "method": {"name": "r²SCAN", "program": "The DFT code and BoltzTraP2 26.3.1", "known_error": "In our tests on 28 metals, its plasma frequencies missed the measured ones by 13% in the median and were mostly too high, most of all in the magnets Fe and FeSn, at 1.7 and 2.6 times the measured."}, "notes": ["BoltzTraP2 interpolated the bands from 1357 irreducible k-points. The sums over the Fermi surface are at 300 K, without spin–orbit coupling. The plasma frequency is Drude's, unscreened. All electrons are taken to have one mean free path λ, which isn't calculated. Correlations that make electrons heavier are left out.", "These are the figures of the magnetic order that is given, and can change much with that order.", "The remaining notes are on the crystal's structure and ground state.", "r²SCAN puts the magnetic metals Cr, Fe and Co too low in energy beside many of their compounds, so one that has been made can seem unstable, most of all where that element is among its competing phases.", "r²SCAN can give a metal moments that are too large, or that the real one lacks, and can choose the wrong order."], "caution": "The crystal's structure or ground state is in some doubt; see the notes after the results.", "values": {"plasma_frequency_eV": 3.14, "rms_fermi_velocity_1e5_m_per_s": 3.58, "resistivity_times_mean_free_path_1e-16_ohm_m2": 20.3, "lowest_plasma_frequency_eV": 2.76, "highest_plasma_frequency_eV": 3.39, "resistivity_times_mean_free_path_along_best_axis_1e-16_ohm_m2": 17.6, "resistivity_times_mean_free_path_along_worst_axis_1e-16_ohm_m2": 26.5, "spin_polarisation_of_current_percent": 35}, "structure": {"cell": {"a": 11.478, "b": 4.057, "c": 5.121, "beta": 102.12}, "sites": [["Y", "4i", 0.1169, 0, 0.3209], ["Fe", "4i", 0.2117, 0, 0.8841], ["Ga", "4i", 0.4109, 0, 0.1943]], "relaxed_in": "r²SCAN", "starting_structure": "a calculated one from the Alexandria database"}, "ground_state": {"method": "r²SCAN", "program": "dft", "energy_above_hull_meV_per_atom": 243, "magnetic_order": "ferromagnetic", "kind_of_order_is_decided_in_this_method": false}, "notes_on_the_results": {"notes": ["The plasma frequency is 3.39 eV along b, 3.23 at 14° from [10−1] and 2.76 at 29° from [101], with a root mean square of 3.14.", "The resistivity times λ is 17.6 × 10⁻¹⁶ Ω m² along b, 18.7 at 26° from c and 26.5 at 12° from [101], with a harmonic mean of 20.3.", "The mean plasma frequency is 2.58 eV for the majority spin and 1.80 eV for the minority spin, which add in squares. In these sums the two spins have 0.22 and 0.35 states per eV and atom, with root-mean-square velocities of 4.71 and 2.62 × 10⁵ m/s. With one relaxation time, the current's spin polarisation is 35%, in favour of the majority spin.", "The remaining notes are on the crystal's structure and ground state.", "Another structure of this formula, one built by analogy with a form of YNiGa, in space group Pnma, lies 63 meV per atom below the crystal.", "The magnetic order is undecided, since the lowest states are too close to rank with confidence."]}, "run_times": {"this_property": ["r²SCAN single point with band energies, 6 runs (6 atoms, 1,024 k-points, spin-polarised): from 14 s (bands at 678 k-points) to 42 s (bands at 531 k-points) on 16 vCPUs, summing to 2.6 min.", "BoltzTraP2, band interpolation and Boltzmann transport, 3 runs (6 atoms, 9 bands): from 5 s (189 irreducible k-points) to 11 s (1,357 irreducible k-points) on 4 vCPUs (AMD EPYC), summing to 22 s.", "Together these used 44 vCPU-minutes."]}}